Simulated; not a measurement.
{"formula": "Cs3Sb2Cl9", "space_group": "P-3m1", "property": "the gap, split-off energies, and Rashba and valley splittings of an insulator", "method": {"name": "a study of the band edges with spin–orbit coupling, starting from the crystal as relaxed in r²SCAN+rVV10", "program": "dft", "settings": {"functional": "r2SCAN"}, "run_in": "r²SCAN with spin–orbit coupling", "as_run": ["The DFT code calculated the crystal again in r²SCAN with spin–orbit coupling, self-consistently and with no atom moved."], "in_general": "The DFT code finds the band edges self-consistently with spin–orbit coupling, on the ground state's structure. A Rashba or other linear coefficient is half the slope at which the spins' branches part, from where time reversal joins them. In r²SCAN, split-off energies lie typically 5% under the measurements in Carrier and Wei (arXiv:cond-mat/0403409). One giant Rashba splitting matches Sakano's photoemission (arXiv:1205.3005). The gaps are too narrow. The DFT code gives the levels and spins. Our own scripts take their differences and slopes, and take the crystal field out of a split-off energy by Hopfield's model."}, "notes": ["The DFT code calculated the crystal again in r²SCAN with spin–orbit coupling, self-consistently and with no atom moved.", "The crystal has an inversion, which with time reversal keeps every level twofold, so no band's spins are split."], "values": {"band_gap_with_spin–orbit_coupling_in_r²SCAN_in_eV": 2.2, "split-off_energy_of_the_valence_edge_in_r²SCAN_in_eV": null, "spin_splitting_at_the_valence_edge_in_r²SCAN_in_meV": 0, "linear_coefficient_of_the_valence_edge's_spin_splitting_in_r²SCAN_in_eV_Å": 0, "share_of_Rashba's_pattern_in_the_valence_edge's_spins_in_r²SCAN_in_%": 0, "share_of_the_valence_edge's_spins_on_one_axis_in_r²SCAN_in_%": null, "overall_share_of_the_valence_edge's_spins_on_one_axis_in_r²SCAN_in_%": null, "split-off_energy_of_the_conduction_edge_in_r²SCAN_in_eV": null, "spin_splitting_at_the_conduction_edge_in_r²SCAN_in_meV": 0, "linear_coefficient_of_the_conduction_edge's_spin_splitting_in_r²SCAN_in_eV_Å": 0, "share_of_Rashba's_pattern_in_the_conduction_edge's_spins_in_r²SCAN_in_%": 0, "share_of_the_conduction_edge's_spins_on_one_axis_in_r²SCAN_in_%": null, "overall_share_of_the_conduction_edge's_spins_on_one_axis_in_r²SCAN_in_%": null, "valley_splitting_of_the_valence_edge_in_r²SCAN_in_meV": 0}, "structure": {"cell": {"a": 7.497, "c": 9.232}, "sites": [["Cs", "1a", 0, 0, 0], ["Cs", "2d", "1/3", "2/3", 0.3311], ["Sb", "2d", "1/3", "2/3", 0.8094], ["Cl", "3e", 0.5, 0, 0], ["Cl", "6i", 0.1714, 0.8286, 0.6611]], "relaxed_in": "r²SCAN+rVV10", "starting_structure": "a measured one from the Crystallography Open Database"}, "notes_on_the_results": {"notes": ["Band gap with the coupling: 2.20 eV, indirect, from Γ to A, against 2.46 eV without it.", "Without the coupling, neither edge is a threefold level that lies clear of the other bands, so no split-off energy is given."]}, "run_times": {"this_calculation": ["r²SCAN single point, 2 runs (14 atoms): 12 s (18 k-points) and 25 s (100 k-points) on 4 vCPUs (AMD EPYC).", "r²SCAN single point with band energies, 2 runs (14 atoms, 18 k-points): 18 s (bands at 14 k-points) and 23 s (bands at 24 k-points) on 4 vCPUs (AMD EPYC).", "r²SCAN+SOC single point with band energies (14 atoms, 18 k-points, with a search for the band edges over many further k-points): 18 s on 16 vCPUs (AMD EPYC).", "Together these used 10 vCPU-minutes."]}}